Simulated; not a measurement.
{"formula": "Bi12FeO20", "space_group": "I222", "property": "Bader charges", "method": {"name": "r²SCAN+U (U = 2.5 eV on Fe), with Bader's analysis of the density", "program": "our DFT code", "known_error": "In our tests on over 100 crystals, our DFT code's and VASP's mean charges of an element differed by 0.01 e in the median, and by about 0.3 e at most, in perchlorates, where our DFT code's match a calculation with all the electrons."}, "notes": ["Sites are numbered by element in the order of the structure's list, and are given only where an element's atoms differ by 0.05 e or more.", "A Bader charge is not an oxidation state: in a salt it's usually smaller, and in an alloy it also counts how the atoms share the space.", "Our own script averages the atoms' charges, and gives any maximum of the density on a bond between two like atoms of a non-metal or metalloid to those atoms.", "The values leave out spin–orbit coupling.", "The remaining notes are on the crystal's structure and ground state.", "The ground state's band edges weren't searched for again with spin–orbit coupling, so its gap with that may be too wide. The ground state's two gaps alone don't show whether spin–orbit coupling has inverted the bands.", "In our tests on oxides, the gap in r²SCAN with a U missed measured ones by 0.5 eV on average, and was about as often too wide as too narrow.", "r²SCAN+U can choose the wrong magnetic order, or give one to a crystal that really has none.", "With a U, an order of the d orbitals can distort a crystal far more than it really does."], "caution": "The crystal's structure or ground state is in some doubt; see the notes after the results.", "structure": {"cell": {"a": 10.168, "b": 10.181, "c": 10.26}, "sites": [["Bi", "8k", 0.0177, 0.1761, 0.6811], ["Bi", "8k", 0.1752, 0.3183, 0.9825], ["Bi", "8k", 0.1805, 0.4829, 0.322], ["Fe", "2a", 0, 0, 0], ["O", "8k", 0.0112, 0.3688, 0.2558], ["O", "8k", 0.0864, 0.1103, 0.1078], ["O", "8k", 0.136, 0.2518, 0.5123], ["O", "8k", 0.1959, 0.1969, 0.8031], ["O", "8k", 0.2469, 0.4894, 0.8675]], "relaxed_in": "r²SCAN+U (U = 2.5 eV on Fe)", "starting_structure": "a guess, made by putting other elements into another crystal's structure, and relaxing or resizing it with learned potentials"}, "values": {"mean_charges_e": {"Bi": 1.89, "Fe": 1.8, "O": -1.22}, "charges_of_unlike_sites_e": {"O1": -1.23, "O2": -1.18, "O3": -1.23, "O4": -1.24, "O5": -1.23}, "mean_basin_volumes_Å3": {"Bi": 19.9, "Fe": 8.8, "O": 14.2}}, "ground_state": {"method": "r²SCAN+U", "program": "our DFT code", "energy_above_hull_meV_per_atom": 18, "magnetic_order": "ferromagnetic", "kind_of_order_is_decided_in_this_method": false}, "notes_on_the_results": {"notes": ["The remaining notes are on the crystal's structure and ground state.", "The crystal's relaxation began in space group I23 with 33 atoms in the primitive cell, and didn't keep that symmetry.", "The magnetic order is undecided, since the lowest states are too close to rank with confidence. The spins lie 8.8 Å or more apart and hardly couple, so they would be paramagnetic at all but the lowest temperatures.", "The gap depends on the order: in r²SCAN+U and on the same k-points, another state, with opposed spins and no net moment, has a gap that is 0.06 eV wider."]}, "run_times": {"this_property": ["Our DFT code, r²SCAN+U single point with Bader charges (33 atoms, 128 k-points, spin-polarised): 2.4 min on 16 vCPUs (AMD EPYC)."]}}